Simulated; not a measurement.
{"series": "Core levels after adsorption of HfCl4 on NHx-ended nitrides", "what_changes": "the nitride", "about": "These values are gathered from the members' own records, and the series may have further members that aren't given here. A pair of members is compared in the methods that have both. The methods disagree on it if two put it in opposite orders, each by more than any stated margin, and it's otherwise too close to tell if one is within that margin. Signs are counted likewise. A percentage is null where the mean size is within the margin. Agreement between methods doesn't show that they're right.", "quantities": [{"quantity": "Hf 4f7/2 binding energy from the clean face's vacuum level, in eV", "methods_and_checks": ["Plane-wave PAW DFT in VASP 6.6.1, as the difference of total energies with and without a core hole, corrected on a surface for the hole's periodic images. Each functional takes the same structure, which r²SCAN+rVV10 in our DFT code relaxed, mostly from a learned potential's proposal. Each element's binding energies are tied to one measured line, so the functionals' agreement on their size shows little, and it's their changes between members that test them. The runs have a frozen core, and on our test molecules r²SCAN's 2p shifts of Al, Si, P and S were on average 6 to 7% larger than all-electron PySCF's, by up to 0.6 eV, and some metals' were off by as large a share or more. A small shift whose initial- and final-state parts nearly cancel can be off by a larger one. A member with unlike atoms of an element gives the sort that its note names. Unless the quantity names an element, that atom can be of another element from one member to the next, as the one that binds comes first. Outside metals each face has its own zero, its vacuum level, so a change of binding energy between faces includes that of their potentials, and spectra wouldn't show it as it stands. Members can differ in their site and coverage, and their own records have the known errors."], "members": [{"member": "AlN(0001), with NH₂ on three in four of the top Al atoms and NH₃ on the rest", "note": "4f7/2 of Hf in HfCl4, bonded to 4 Cl, and to 3 N of the surface; its own record has a doubt; its sort is unchecked against measurements", "r²SCAN": 20.42, "HSE06": 20.37, "PBEsol": 20.05}, {"member": "β-Si₃N₄(0001) with 6.0 NH₂ and 6.0 NH per nm²", "note": "4f7/2 of Hf in HfCl4, bonded to 4 Cl, and to N of the surface; its sort is unchecked against measurements", "r²SCAN": 20.35, "HSE06": 20.33, "PBEsol": 19.98}], "agreement": {"margin": 0.1, "all methods": {"on_each_member's_sign": {"agree": 2, "disagree": 0}, "on_each_pair's_order": {"agree": 0, "disagree": 0, "too_close_to_tell": 1}}, "HSE06 against r²SCAN": {"on_each_member's_sign": {"agree": 2, "disagree": 0}, "on_each_pair's_order": {"agree": 0, "disagree": 0, "too_close_to_tell": 1}, "mean_difference": -0.035, "mean_absolute_difference_as_percent_of_the_mean_size": 0.2, "mean_absolute_difference_in_changes_between_members_as_percent_of_their_mean_size": null}, "PBEsol against r²SCAN": {"on_each_member's_sign": {"agree": 2, "disagree": 0}, "on_each_pair's_order": {"agree": 0, "disagree": 0, "too_close_to_tell": 1}, "mean_difference": -0.37, "mean_absolute_difference_as_percent_of_the_mean_size": 1.8, "mean_absolute_difference_in_changes_between_members_as_percent_of_their_mean_size": null}}}, {"quantity": "shift from free HfCl4's Hf bonded to 4 Cl, in eV", "methods_and_checks": ["Plane-wave PAW DFT in VASP 6.6.1, as the difference of total energies with and without a core hole, corrected on a surface for the hole's periodic images. Each functional takes the same structure, which r²SCAN+rVV10 in our DFT code relaxed, mostly from a learned potential's proposal. Each element's binding energies are tied to one measured line, so the functionals' agreement on their size shows little, and it's their changes between members that test them. The runs have a frozen core, and on our test molecules r²SCAN's 2p shifts of Al, Si, P and S were on average 6 to 7% larger than all-electron PySCF's, by up to 0.6 eV, and some metals' were off by as large a share or more. A small shift whose initial- and final-state parts nearly cancel can be off by a larger one. A member with unlike atoms of an element gives the sort that its note names. Unless the quantity names an element, that atom can be of another element from one member to the next, as the one that binds comes first. Outside metals each face has its own zero, its vacuum level, so a change of binding energy between faces includes that of their potentials, and spectra wouldn't show it as it stands. Members can differ in their site and coverage, and their own records have the known errors."], "members": [{"member": "AlN(0001), with NH₂ on three in four of the top Al atoms and NH₃ on the rest", "note": "4f7/2 of Hf in HfCl4, bonded to 4 Cl, and to 3 N of the surface; counted from free HfCl4's Hf bonded to 4 Cl; its own record has a doubt; its sort is unchecked against measurements", "r²SCAN": -3.85, "HSE06": -3.9, "PBEsol": -3.84}, {"member": "β-Si₃N₄(0001) with 6.0 NH₂ and 6.0 NH per nm²", "note": "4f7/2 of Hf in HfCl4, bonded to 4 Cl, and to N of the surface; counted from free HfCl4's Hf bonded to 4 Cl; its sort is unchecked against measurements", "r²SCAN": -3.92, "HSE06": -3.93, "PBEsol": -3.91}, {"member": "TiN(111), with a full layer of NH in the places of the next N", "note": "4f7/2 of Hf in HfCl4, bonded to 4 Cl, and to 2 N of the surface; counted from free HfCl4's Hf bonded to 4 Cl; its sort is unchecked against measurements", "r²SCAN": -5.18, "RPBE": -5.16, "PBEsol": -5.1}], "agreement": {"margin": 0.1, "all methods": {"on_each_member's_sign": {"agree": 3, "disagree": 0}, "on_each_pair's_order": {"agree": 2, "disagree": 0, "too_close_to_tell": 1}}, "PBEsol against r²SCAN": {"on_each_member's_sign": {"agree": 3, "disagree": 0}, "on_each_pair's_order": {"agree": 2, "disagree": 0, "too_close_to_tell": 1}, "mean_difference": 0.0333, "mean_absolute_difference_as_percent_of_the_mean_size": 0.8, "mean_absolute_difference_in_changes_between_members_as_percent_of_their_mean_size": 5.3}, "HSE06 against r²SCAN": {"on_each_member's_sign": {"agree": 2, "disagree": 0}, "on_each_pair's_order": {"agree": 0, "disagree": 0, "too_close_to_tell": 1}, "mean_difference": -0.03, "mean_absolute_difference_as_percent_of_the_mean_size": 0.8, "mean_absolute_difference_in_changes_between_members_as_percent_of_their_mean_size": null}}}, {"quantity": "Cl 2p3/2 binding energy from the clean face's vacuum level, in eV", "methods_and_checks": ["Plane-wave PAW DFT in VASP 6.6.1, as the difference of total energies with and without a core hole, corrected on a surface for the hole's periodic images. Each functional takes the same structure, which r²SCAN+rVV10 in our DFT code relaxed, mostly from a learned potential's proposal. Each element's binding energies are tied to one measured line, so the functionals' agreement on their size shows little, and it's their changes between members that test them. The runs have a frozen core, and on our test molecules r²SCAN's 2p shifts of Al, Si, P and S were on average 6 to 7% larger than all-electron PySCF's, by up to 0.6 eV, and some metals' were off by as large a share or more. A small shift whose initial- and final-state parts nearly cancel can be off by a larger one. A member with unlike atoms of an element gives the sort that its note names. Unless the quantity names an element, that atom can be of another element from one member to the next, as the one that binds comes first. Outside metals each face has its own zero, its vacuum level, so a change of binding energy between faces includes that of their potentials, and spectra wouldn't show it as it stands. Members can differ in their site and coverage, and their own records have the known errors."], "members": [{"member": "AlN(0001), with NH₂ on three in four of the top Al atoms and NH₃ on the rest", "note": "2p3/2 of Cl in HfCl4, bonded to Hf; its own record has a doubt; its sort is unchecked against measurements", "r²SCAN": 201.46, "HSE06": 201.44, "PBEsol": 201.61}, {"member": "β-Si₃N₄(0001) with 6.0 NH₂ and 6.0 NH per nm²", "note": "2p3/2 of Cl in HfCl4, bonded to Hf; its sort is unchecked against measurements", "r²SCAN": 202.16, "HSE06": 202.15, "PBEsol": 202.2}], "agreement": {"margin": 0.1, "all methods": {"on_each_member's_sign": {"agree": 2, "disagree": 0}, "on_each_pair's_order": {"agree": 1, "disagree": 0}}, "HSE06 against r²SCAN": {"on_each_member's_sign": {"agree": 2, "disagree": 0}, "on_each_pair's_order": {"agree": 1, "disagree": 0}, "mean_difference": -0.015, "mean_absolute_difference_as_percent_of_the_mean_size": 0.0, "mean_absolute_difference_in_changes_between_members_as_percent_of_their_mean_size": 1.4}, "PBEsol against r²SCAN": {"on_each_member's_sign": {"agree": 2, "disagree": 0}, "on_each_pair's_order": {"agree": 1, "disagree": 0}, "mean_difference": 0.095, "mean_absolute_difference_as_percent_of_the_mean_size": 0.0, "mean_absolute_difference_in_changes_between_members_as_percent_of_their_mean_size": 15.7}}}, {"quantity": "shift from free HfCl4's Cl bonded to Hf, in eV", "methods_and_checks": ["Plane-wave PAW DFT in VASP 6.6.1, as the difference of total energies with and without a core hole, corrected on a surface for the hole's periodic images. Each functional takes the same structure, which r²SCAN+rVV10 in our DFT code relaxed, mostly from a learned potential's proposal. Each element's binding energies are tied to one measured line, so the functionals' agreement on their size shows little, and it's their changes between members that test them. The runs have a frozen core, and on our test molecules r²SCAN's 2p shifts of Al, Si, P and S were on average 6 to 7% larger than all-electron PySCF's, by up to 0.6 eV, and some metals' were off by as large a share or more. A small shift whose initial- and final-state parts nearly cancel can be off by a larger one. A member with unlike atoms of an element gives the sort that its note names. Unless the quantity names an element, that atom can be of another element from one member to the next, as the one that binds comes first. Outside metals each face has its own zero, its vacuum level, so a change of binding energy between faces includes that of their potentials, and spectra wouldn't show it as it stands. Members can differ in their site and coverage, and their own records have the known errors."], "members": [{"member": "AlN(0001), with NH₂ on three in four of the top Al atoms and NH₃ on the rest", "note": "2p3/2 of Cl in HfCl4, bonded to Hf; counted from free HfCl4's Cl bonded to Hf; its own record has a doubt; its sort is unchecked against measurements", "r²SCAN": -4.66, "HSE06": -4.71, "PBEsol": -4.53}, {"member": "β-Si₃N₄(0001) with 6.0 NH₂ and 6.0 NH per nm²", "note": "2p3/2 of Cl in HfCl4, bonded to Hf; counted from free HfCl4's Cl bonded to Hf; its sort is unchecked against measurements", "r²SCAN": -3.97, "HSE06": -4.0, "PBEsol": -3.93}, {"member": "TiN(111), with a full layer of NH in the places of the next N", "note": "2p3/2 of Cl in HfCl4, bonded to Hf; counted from free HfCl4's Cl bonded to Hf; its sort is unchecked against measurements", "r²SCAN": -5.63, "RPBE": -5.61, "PBEsol": -5.52}], "agreement": {"margin": 0.1, "all methods": {"on_each_member's_sign": {"agree": 3, "disagree": 0}, "on_each_pair's_order": {"agree": 3, "disagree": 0}}, "PBEsol against r²SCAN": {"on_each_member's_sign": {"agree": 3, "disagree": 0}, "on_each_pair's_order": {"agree": 3, "disagree": 0}, "mean_difference": 0.0933, "mean_absolute_difference_as_percent_of_the_mean_size": 2.0, "mean_absolute_difference_in_changes_between_members_as_percent_of_their_mean_size": 5.4}, "HSE06 against r²SCAN": {"on_each_member's_sign": {"agree": 2, "disagree": 0}, "on_each_pair's_order": {"agree": 1, "disagree": 0}, "mean_difference": -0.04, "mean_absolute_difference_as_percent_of_the_mean_size": 0.9, "mean_absolute_difference_in_changes_between_members_as_percent_of_their_mean_size": 2.9}}}, {"quantity": "shift from the substrate's own line, of a surface atom that the species has changed, in eV", "methods_and_checks": ["Plane-wave PAW DFT in VASP 6.6.1, as the difference of total energies with and without a core hole, corrected on a surface for the hole's periodic images. Each functional takes the same structure, which r²SCAN+rVV10 in our DFT code relaxed, mostly from a learned potential's proposal. Each element's binding energies are tied to one measured line, so the functionals' agreement on their size shows little, and it's their changes between members that test them. The runs have a frozen core, and on our test molecules r²SCAN's 2p shifts of Al, Si, P and S were on average 6 to 7% larger than all-electron PySCF's, by up to 0.6 eV, and some metals' were off by as large a share or more. A small shift whose initial- and final-state parts nearly cancel can be off by a larger one. A member with unlike atoms of an element gives the sort that its note names. Unless the quantity names an element, that atom can be of another element from one member to the next, as the one that binds comes first. Outside metals each face has its own zero, its vacuum level, so a change of binding energy between faces includes that of their potentials, and spectra wouldn't show it as it stands. Members can differ in their site and coverage, and their own records have the known errors."], "members": [{"member": "AlN(0001), with NH₂ on three in four of the top Al atoms and NH₃ on the rest", "note": "1s of surface N bonded to 2 H and Al, and to Hf of the species; its own record has a doubt; its sort is unchecked against measurements. Its polar slab has a field that, by a PBEsol test of one ending, lowers the top's lines against the substrate's own by roughly 0.55 eV, which can be most of a shift.", "r²SCAN": 1.13, "HSE06": 1.09, "PBEsol": 0.99}, {"member": "β-Si₃N₄(0001) with 6.0 NH₂ and 6.0 NH per nm²", "note": "1s of surface N bonded to H and Si, and to Hf of the species; its sort is unchecked against measurements", "r²SCAN": 0.15, "HSE06": 0.16, "PBEsol": 0.13}, {"member": "TiN(111), with a full layer of NH in the places of the next N", "note": "1s of surface N bonded to H and 3 Ti, and to Hf of the species; its sort is unchecked against measurements", "r²SCAN": -0.29, "RPBE": -0.34, "PBEsol": -0.39}], "agreement": {"margin": 0.1, "all methods": {"on_each_member's_sign": {"agree": 3, "disagree": 0}, "on_each_pair's_order": {"agree": 3, "disagree": 0}}, "PBEsol against r²SCAN": {"on_each_member's_sign": {"agree": 3, "disagree": 0}, "on_each_pair's_order": {"agree": 3, "disagree": 0}, "mean_difference": -0.0867, "mean_absolute_difference_as_percent_of_the_mean_size": 16.6, "mean_absolute_difference_in_changes_between_members_as_percent_of_their_mean_size": 8.5}, "HSE06 against r²SCAN": {"on_each_member's_sign": {"agree": 2, "disagree": 0}, "on_each_pair's_order": {"agree": 1, "disagree": 0}, "mean_difference": -0.015, "mean_absolute_difference_as_percent_of_the_mean_size": 3.9, "mean_absolute_difference_in_changes_between_members_as_percent_of_their_mean_size": 5.1}}}]}